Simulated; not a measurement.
{"formula": "CdSiSb2", "space_group": "I-42d", "property": "point defect", "of": {"defect": "Ni on Cd's site"}, "method": {"name": "HSE06 supercell at one k-point, with the atoms held where r²SCAN+rVV10 left them after a search in PBEsol, and corrected for its size", "program": "VASP 6.6.1, with our DFT code for the band gap and the permittivities, our DFT code for the step to the valence-band top, and pydefect 0.10.1 for the correction", "known_error": "Twelve levels of V to Ni in five semiconductors, none an oxide or halide, lay 0.2 eV too near the valence band on average and up to 0.75. Any check of this hybrid's levels against measurement, here or in the notes, used r²SCAN's step from the supercell's highest filled level to the valence-band top. None was repeated with the hybrid's own step, which is used here. That step is calculated in our DFT code, and is taken to be the same in VASP."}, "notes": ["Charges from +4 to −2 were calculated, in a supercell of 48 atoms whose images lie 11.6 Å apart. There, at one mean-value k-point, away from Γ, VASP relaxed 31 defect structures with PBEsol, and then, with r²SCAN+rVV10, the best at each charge that the defect held. A relaxation stops, often at its first step in the second functional, once it is predicted to gain under 4 meV more in the first or 8 meV in the second, and that gain is counted. One that runs out of steps may have up to 50 meV left. The size correction (after Kumagai and Oba) uses a static permittivity of 16.0.", "Where Ni has a partly filled d or f shell, its levels are less sure, since its structures and spins come from semilocal functionals, and a hybrid too can misplace such a shell.", "An electron that might trap itself beside it wasn't sought. Only the nearest neighbours are listed, so longer bonds may be left out.", "The remaining notes are on the crystal's structure and ground state.", "Without spin–orbit coupling, a narrow gap in r²SCAN+rVV10 of a compound of Sb, Te, Hg or Tl can be too wide as well as too narrow.", "With spin–orbit coupling a gap in r²SCAN+rVV10 is usually too narrow, so it needn't be nearer the real one than the gap without."], "values": {"host_band_gap_eV": 0.94, "stable_charges": [0, -1], "transition_levels": [{"charges": "0/-1", "above_valence_band_eV": 0.16, "below_conduction_band_eV": 0.78}]}, "structure": {"cell": {"a": 6.318, "c": 11.984}, "sites": [["Cd", "4a", 0, 0, 0], ["Si", "4b", 0, 0, 0.5], ["Sb", "8d", 0.2788, 0.25, 0.125]], "relaxed_in": "r²SCAN+rVV10", "starting_structure": "a calculated one from the Alexandria database"}, "ground_state": {"method": "r²SCAN+rVV10", "program": "our DFT code", "energy_above_hull_meV_per_atom": 79, "magnetic_order": "none"}, "notes_on_the_results": {"notes": ["VASP then ran HSE06 on four of the defect's structures and on the perfect cell, with the atoms held. Those are the states that were stable in r²SCAN or might become so, with any other spin that lay lowest in PBEsol but that neither of the two could hold, and the hybrid hasn't tested any other charge. The valence-band top is the perfect cell's highest level, moved by HSE06's own step from its k-point to the true top, and the gap of 0.9 eV is HSE06's by our DFT code. These values leave out spin–orbit coupling, which narrows the ground state's gap by 0.14 eV. The step from the perfect cell's highest filled level to the valence-band top is 0.42 eV, by two HSE06 runs in our DFT code on r²SCAN+rVV10's structures: the perfect supercell at its one k-point, and the crystal's own cell on a k-mesh. Having only one k-point shifts that level, usually downwards through the exact exchange, and counting the step from it cancels that error.", "As the Fermi level rises through the gap, the defect's charge goes from 0 to −1. (0/−1) lies 0.16 eV above the valence-band top and 0.78 eV below the conduction-band bottom. No positive state was found to be stable in the gap.", "Counting from the valence-band top, the study from r²SCAN+rVV10's energies, in the same gap, has (0/−1) at 0.29 eV; (−1/−2) at 0.72 eV.", "At a charge of 0, with two unpaired electrons and 76% of the atoms' spin on one Ni, it has 4 Sb at 2.50 to 2.54 Å, where Cd had 4 Sb at 2.80 Å. At a charge of −1, with one unpaired electron and 94% of the atoms' spin on one Ni, it has 4 Sb at 2.50 Å, where Cd had 4 Sb at 2.80 Å.", "In HSE06 some of the charge is in a band at a charge of +1, so that state is left out."]}, "run_times": {"this_property": ["Our DFT code, r²SCAN single point, 2 runs (8 atoms): 6 s (36 k-points) and 9 s (200 k-points) on 4 vCPUs (AMD EPYC).", "Our DFT code, r²SCAN single point with band energies, 2 runs (8 atoms, 5×5×5 k-mesh): 9 s (bands at 3 k-points) and 19 s (bands at 61 k-points) on 4 vCPUs (AMD EPYC).", "Our DFT code, HSE06 single point with band energies (8 atoms, 75 k-points, bands at 2 k-points): 62 s on 16 vCPUs (AMD EPYC).", "Our DFT code, r²SCAN single point with band energies (8 atoms, 75 k-points, bands at 4 k-points): 15 s on 4 vCPUs (Intel Xeon).", "Our DFT code, r²SCAN DFPT Γ-point phonons, permittivity and Born charges with their ground state (8 atoms, 200 k-points, further k-points of its own for the field's response): 1.9 min on 16 vCPUs (Intel Xeon).", "pydefect, finite-size charge corrections, 37 runs: 2 to 3 s each on 4 vCPUs (AMD EPYC), summing to 91 s.", "Our DFT code, HSE06 single point of the perfect supercell for the step to the valence-band top (48 atoms, 1 k-point): 18 s on 16 vCPUs (Intel Xeon).", "Our DFT code, HSE06 single point with band edges for the step to the valence-band top (8 atoms, 125 k-points): 28 s on 16 vCPUs (Intel Xeon).", "Its runs, timed or not, include those on the perfect crystal, and the semilocal search for the defect's structures."]}}